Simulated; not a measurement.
{"formula": "Sc3Rh5B2", "space_group": "P4/mbm", "property": "surface energy and work function", "of": {"face": "(1 0 0)", "terminations": ["Sc, with Rh at 0.46 Å beneath it as cut", "B, with Rh at 0.49 Å beneath it as cut"]}, "method": {"name": "r²SCAN on a slab", "program": "dft", "known_error": "In our r²SCAN tests, work functions were 0.2 eV too low on average and up to 0.7 (37 faces of 16 crystals), and five elements' mean surface energies within 21% of measurement; compounds' are untested."}, "notes": ["The surface stress is rough: in our test on one face of a metal, it went from 0.8 to 1.9 N/m with the mesh and the thickness.", "The cut breaks 27.4 Sc–Rh (2.70 to 2.95 Å), 13.7 Rh–Rh (2.70 to 3.13 Å), 10.3 Sc–B (2.71 to 2.85 Å), 6.8 Rh–B (2.18 Å) and 6.8 Sc–Sc (3.49 Å) bonds per nm², for the two new faces together.", "The slab's two sides differ, so its energy and stress are their means, and any pair of numbers is in the order of the terminations.", "The slab is bare and stoichiometric. A learned potential (PET-OMat) chose its cut and starting positions, from which r²SCAN relaxed it, with its middle held. A reconstruction may have been missed, and no other thickness was tried."], "values": {"mean_surface_energy_J_per_m2": 2.27, "work_function_eV": [4.13, 4.38], "mean_tensile_surface_stress_averaged_over_directions_N_per_m": 1.3, "outer_atoms_move_out_from_slab_middle_A": [{"Sc": -0.28}, {"B": -0.48}]}, "structure": {"cell": {"a": 9.447, "c": 3.091}, "sites": [["Sc", "2a", 0, 0, 0], ["Sc", "4g", 0.1747, 0.6747, 0], ["Rh", "2c", 0, 0.5, 0.5], ["Rh", "8j", 0.0714, 0.2231, 0.5], ["B", "4g", 0.3772, 0.8772, 0]], "relaxed_in": "r²SCAN", "starting_structure": "a measured one from the Crystallography Open Database", "slab": {"atoms": 40, "thickness_A": 18.9, "surface_cell": {"a": 3.09, "b": 9.45, "gamma": 90.0}}}, "ground_state": {"method": "r²SCAN", "program": "dft", "energy_above_hull_meV_per_atom": 0, "magnetic_order": "none"}, "notes_on_the_results": {"notes": ["Another cut of this face gives 2.3 J/m², as the mean of its two sides."]}, "run_times": {"this_property": ["The learned potential PET-OMat, first guess at the structure, which DFT may not use (20 atoms): 12 s on 4 vCPUs (AMD EPYC).", "The learned potential PET-OMat, screening and relaxations of candidate slabs, 4 runs (at most 112 atoms): from 52 s (1 face) to 2.2 min (9 faces) on 16 vCPUs, summing to 5.2 min.", "r²SCAN relaxation in a fixed cell, 5 runs (cell with vacuum): from 68 s (40 atoms, 36 k-points, 5 steps) to 3.2 min (60 atoms, 24 k-points, 6 steps) on 16 vCPUs, summing to 11 min.", "r²SCAN single point, 7 runs: from 25 s (20 atoms, 756 k-points) to 3.4 min (40 atoms, 108 k-points, cell with vacuum) on 16 vCPUs, summing to 12 min.", "r²SCAN single point (20 atoms, 900 k-points): 45 s on 4 vCPUs (Intel Xeon 6975P-C).", "r²SCAN single point (40 atoms, 90 k-points, cell with vacuum): 86 s on 16 vCPUs (AMD EPYC).", "r²SCAN relaxation in a fixed cell (40 atoms, 36 k-points, cell with vacuum, 5 steps): 5 s on one H100 GPU.", "Together these used 7.8 vCPU-hours and 5 s of an H100.", "These runs were for 6 cuts of its faces together."]}}